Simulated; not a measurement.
{"formula": "CaIn2S4", "space_group": "Cccm", "property": "spin–orbit splittings at the band edges", "method": {"name": "r²SCAN with spin–orbit coupling", "program": "dft", "known_error": "In our tests on 11 semiconductors with no atom heavier than tellurium, r²SCAN's split-off energies were typically 5% under the measured ones (in Carrier and Wei, arXiv:cond-mat/0403409), while its gaps are usually too narrow, and its spin splittings have had only one test against measurement (Sakano et al., arXiv:1205.3005)."}, "notes": ["The bands, and so the gap, were made self-consistent with spin–orbit coupling, with no atom moved.", "The crystal has an inversion, which with time reversal keeps every level twofold, so no band's spins are split.", "Coordinates of k are in the reciprocal axes of the conventional cell.", "The remaining notes are on the crystal's structure and ground state.", "The gap in r²SCAN is typically 20 to 30% too narrow, by our tests."], "values": {"r²SCAN_gap_without_the_coupling_eV": 2.61, "r²SCAN_gap_with_the_coupling_eV": 2.61, "valence_top_at": "near k = (0, 0, 0.38)", "conduction_bottom_at": "Γ", "valence_spin_splitting_meV": 0, "valence_spin_splitting_coefficient_α_eV_Å": 0, "conduction_spin_splitting_meV": 0, "conduction_spin_splitting_coefficient_α_eV_Å": 0}, "measured": ["Measured on CaIn2S4 (Fd-3m): band gap 1.98 eV.", "Measured on CaIn2S4 (Fd-3m): optical gap 2.03 eV (powder, direct, hydrothermal microspheres, UV-Vis DRS Tauc plot)."], "structure": {"cell": {"a": 6.544, "b": 10.208, "c": 10.259}, "sites": [["Ca", "4a", 0, 0, 0.25], ["In", "8l", 0.0036, 0.2813, 0], ["S", "8k", 0.25, 0.25, 0.1818], ["S", "8l", 0.2117, 0.9292, 0]], "relaxed_in": "r²SCAN", "starting_structure": "a calculated one from the Open Quantum Materials Database"}, "ground_state": {"method": "r²SCAN", "program": "dft", "energy_above_hull_meV_per_atom": 41, "magnetic_order": "none"}, "notes_on_the_results": {"notes": ["Without the coupling, neither edge is a threefold level that lies clear of the other bands, so no split-off energy is given."]}, "run_times": {"this_property": ["r²SCAN+SOC single point with band energies (14 atoms, 32 k-points, with a search for the band edges over many further k-points): 14 s on 16 vCPUs (AMD EPYC)."]}}